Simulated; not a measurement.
{"material": "YSe on 6H-SiC(000-1)", "family": "contacts to silicon carbide", "design": {"semiconductor": "6H-SiC", "face": "(000-1)", "contact": "YSe"}, "name": "YSe on 6H-SiC(000-1)", "semiconductor": "6H-SiC", "semiconductor_face": "(000-1)", "contact": "YSe", "contact_structure": "relaxed from COD 1538958", "contact_space_group": "Fm-3m", "spin": "none, so any magnetic order is left out", "terminating_element": null, "segregated_element": null, "method": "Periodic cells of alternating semiconductor and contact, each with two interfaces and its own orientation of the contact, which takes the strain. The learned potential PET-MAD chose each cell's endings and arrangement. Our DFT code then relaxed all but the semiconductor's middle in r²SCAN (PAW, 480 eV). A barrier joins r²SCAN's Fermi level to the bulk's HSE06 band edges through the electrostatic potential in that middle, with spin–orbit coupling in the valence edge. It is the named face's, and the interface energy is the mean of that face's and the opposite one's. The interface energy is against the bulk semiconductor and the strained contact, whose strain energy is the learned potential's, at the chemical potentials given, which are in the middle of any range that is left free, and against the pure element for any added atoms. That with no reservoir has each cell at the potentials that favour it least, of those that the two crystals allow. A relaxation has settled once its forces are under 0.12 eV/Å and the next step promises under 0.03 eV, or once they are under 0.35 eV/Å and two steps have gained under 0.03 eV.", "check_against_measurements": {"summary": "This method failed its comparison with measurements on such contacts. Against 8 published barriers of cleanly laid or reacted contacts on bare 6H-SiC, it was 0.39 eV off (root mean square), and 0.18 eV too high on average. Seven more, on oxygen-covered 3C-SiC, were 0.71 eV too low. Over all 15, the difference between two contacts was 0.51 eV off, which is worse than the 0.41 eV of predicting none, and had the right sign in only 12 of 23 pairs that differ by 0.2 eV or more. Most compounds, and interface energies, are unchecked. The calculated gaps are 0.11 to 0.14 eV under the measured ones in Hara's thesis (Kyoto University). So these values are this method's, and aren't known to be a real contact's.", "properties": {}}, "notes": ["with one cell, the barrier is that of the arrangement found, and another search could give a different one", "on this polar face the barrier is rough, as the potential's slope in the semiconductor's middle is followed in a straight line to the face", "every interface is clean and at 0 K; the search lets the outer 3 to 4 Å of each crystal mix, which for a reactive metal can take up most or all of the contact, as that may be only 11 Å thick", "the search is short and can miss the lowest arrangement, and the barriers have no image lowering or band bending", "the k-mesh is shifted to leave out the zone's centre, so states at a band's very edge aren't sampled; a negative barrier means that the Fermi level lies in the band, and its size is rough", "VASP supplied the band edges' small steps from the k-mesh to the true extrema, and the spin–orbit shift", "the search could add or remove outer atoms, so the element that meets the contact needn't be the one that usually ends this face"], "caution": "Some of these results are doubtful; see the notes after them.", "electron_barrier_eV": 2.45, "hole_barrier_eV": 0.45, "hse06_band_gap_eV": 2.91, "interface_energy_J_per_m2": 1.65, "interface_energy_with_no_reservoir_J_per_m2": 1.94, "values_are": "means over the cells", "cells_without_a_result": 0, "barrier_standard_error_eV": 0.27, "barrier_standard_error_is": "from the 0.27 eV by which such a contact's cells usually scatter", "chemical_potentials_against_the_elements_eV": {"Si": -0.36, "C": -0.36, "Y": -2.03, "Se": -2.03}, "cells": [{"contact_face": "(111)", "contact_strains_percent": [-0.1, -0.1], "area_angstrom2": 57.4, "formula": "C63Se17Si63Y18", "electron_barrier_eV": 2.45, "hole_barrier_eV": 0.45, "interface_energy_J_per_m2": 1.65, "rough_electron_barrier_at_the_opposite_face_eV": 1.66, "k_mesh": [4, 4, 1], "largest_force_eV_per_angstrom": 0.059, "relaxation_settled": true, "thickest_mixed_layer_angstrom": 0.0, "contact_atoms": 35, "contact_atoms_over_3.6_angstrom_from_the_semiconductors": 28, "structure_from_the_learned_potential": {"lattice_angstrom": [[6.153, 5.329, 0.0], [-7.692, 2.664, 0.0], [2.292, -0.469, 39.101]], "species": ["Se", "Se", "Se", "Se", "Y", "Y", "Y", "Se", "Si", "Si", "Si", "Si", "Si", "Si", "Si", "C", "C", "C", "C", "C", "C", "C", "Si", "Si", "Si", "Si", "Si", "Si", "Si", "C", "C", "C", "C", "C", "C", "C", "Si", "Si", "Si", "Si", "Si", "Si", "Si", "C", "C", "C", "C", "C", "C", "C", "Si", "Si", "Si", "Si", "Si", "Si", "Si", "C", "C", "C", "C", "C", "C", "C", "Si", "Si", "Si", "Si", "Si", "Si", "Si", "C", "C", "C", "C", "C", "C", "C", "Si", "Si", "Si", "Si", "Si", "Si", "Si", "C", "C", "C", "C", "C", "C", "C", "Si", "Si", "Si", "Si", "Si", "Si", "Si", "C", "C", "C", "C", "C", "C", "C", "Si", "Si", "Si", "Si", "Si", "Si", "Si", "C", "C", "C", "C", "C", "C", "C", "Si", "Si", "Si", "Si", "Si", "Si", "Si", "C", "C", "C", "C", "C", "C", "C", "Y", "Y", "Y", "Se", "Se", "Se", "Se", "Y", "Y", "Y", "Y", "Se", "Se", "Se", "Se", "Y", "Y", "Y", "Y", "Se", "Se", "Se", "Se", "Y", "Y", "Y", "Y"], "cartesian_positions_angstrom": [[-3.857, 1.414, -15.018], [-4.551, 5.315, -15.037], [-0.81, 3.961, -15.041], [-7.692, 2.673, -14.785], [1.714, 1.462, -12.826], [-2.113, 0.751, -12.815], [-1.116, 5.782, -12.827], [1.544, 4.439, -12.567], [0.019, 7.132, -10.44], [4.626, 4.412, -10.437], [-0.028, 1.784, -10.44], [-1.553, 4.387, -10.404], [-4.561, 4.46, -10.4], [-3.121, 1.82, -10.404], [1.538, 4.443, -10.292], [-1.523, 6.209, -9.799], [-1.556, 0.884, -9.803], [-6.152, 3.573, -9.798], [0.0, 3.539, -9.741], [1.523, 6.226, -9.741], [3.09, 3.566, -9.739], [-3.077, 3.556, -9.708], [-1.546, 0.885, -7.894], [-1.529, 6.214, -7.892], [-6.153, 3.564, -7.891], [3.089, 3.556, -7.855], [1.532, 6.228, -7.857], [-0.004, 3.544, -7.856], [-3.076, 3.554, -7.848], [-1.538, 7.995, -7.276], [3.077, 5.336, -7.249], [1.544, 2.665, -7.248], [-0.003, 5.327, -7.249], [-4.624, 2.672, -7.247], [-3.066, 5.336, -7.246], [-1.538, 2.655, -7.248], [-4.619, 2.669, -5.35], [-3.07, 5.333, -5.349], [-1.537, 2.66, -5.35], [-0.0, 5.33, -5.35], [0.0, 0.002, -5.363], [1.541, 2.664, -5.35], [3.078, 5.332, -5.35], [-6.157, 3.554, -4.722], [3.079, 3.554, -4.722], [-3.075, 3.553, -4.722], [-1.535, 6.221, -4.722], [-1.537, 0.886, -4.721], [0.0, 3.552, -4.722], [1.538, 6.219, -4.722], [-6.153, 3.553, -2.831], [3.077, 3.553, -2.831], [-3.077, 3.553, -2.831], [-1.538, 6.217, -2.831], [-1.538, 0.888, -2.831], [0.0, 3.553, -2.831], [1.538, 6.217, -2.831], [0.0, 1.776, -2.204], [1.538, 4.441, -2.204], [-4.615, 4.441, -2.204], [4.615, 4.441, -2.204], [-3.077, 1.776, -2.204], [-1.538, 4.441, -2.204], [0.0, 7.105, -2.204], [0.0, 1.776, -0.317], [1.538, 4.441, -0.317], [-4.615, 4.441, -0.317], [4.615, 4.441, -0.317], [-3.077, 1.776, -0.317], [-1.538, 4.441, -0.317], [0.0, 7.105, -0.317], [-4.615, 2.664, 0.307], [-3.077, 5.329, 0.307], [-1.538, 2.664, 0.307], [0.0, 5.329, 0.307], [0.0, 0.0, 0.307], [1.538, 2.664, 0.307], [3.077, 5.329, 0.307], [-4.615, 2.664, 2.2], [-3.077, 5.329, 2.2], [-1.538, 2.664, 2.2], [0.0, 5.329, 2.2], [0.0, 0.0, 2.2], [1.538, 2.664, 2.2], [3.077, 5.329, 2.2], [0.0, 1.776, 2.831], [1.538, 4.441, 2.831], [-4.615, 4.441, 2.831], [4.615, 4.441, 2.831], [-3.077, 1.776, 2.831], [-1.538, 4.441, 2.831], [0.0, 7.105, 2.831], [-0.003, 1.78, 4.724], [1.536, 4.438, 4.725], [-4.615, 4.439, 4.723], [4.621, 4.439, 4.724], [-3.08, 1.769, 4.724], [-1.537, 4.442, 4.725], [0.001, 7.101, 4.725], [-6.158, 3.551, 5.34], [3.08, 3.554, 5.341], [-3.075, 3.545, 5.34], [-1.533, 6.216, 5.356], [-1.539, 0.887, 5.348], [-0.004, 3.555, 5.355], [1.537, 6.21, 5.355], [-3.075, 3.537, 7.228], [3.086, 3.558, 7.229], [-6.168, 3.557, 7.229], [-1.524, 6.207, 7.26], [-1.54, 0.885, 7.243], [-0.004, 3.568, 7.259], [1.523, 6.203, 7.26], [-3.075, 5.313, 7.821], [1.545, 2.672, 7.821], [-4.629, 2.666, 7.818], [-1.537, 2.648, 7.87], [3.085, 5.335, 7.869], [6.139, 5.329, 7.87], [-0.002, 5.326, 7.915], [-3.068, 5.26, 9.705], [1.589, 2.702, 9.706], [-4.677, 2.683, 9.702], [-1.522, 2.682, 9.785], [3.049, 5.331, 9.787], [-1.53, 7.965, 9.786], [-0.002, 5.326, 9.92], [3.112, 3.543, 10.357], [-6.166, 3.583, 10.354], [1.547, 6.259, 10.406], [-1.583, 6.201, 10.405], [0.033, 3.518, 10.404], [-3.102, 3.52, 10.355], [-1.54, 0.886, 10.555], [-3.421, 2.018, 12.102], [0.376, 1.944, 12.097], [-3.112, 6.686, 12.098], [-2.368, 4.78, 14.174], [4.605, 6.205, 14.186], [1.62, 3.541, 14.185], [0.706, 7.617, 14.179], [-3.85, 6.575, 15.914], [-0.017, 5.314, 15.727], [-6.878, 4.02, 15.924], [-3.152, 2.678, 15.923], [-1.526, 7.075, 17.473], [2.274, 5.735, 17.473], [-4.626, 4.437, 17.572], [-0.784, 3.131, 17.463], [1.5, 3.551, 19.161], [-2.298, 4.87, 19.16], [4.614, 6.208, 19.123], [0.757, 7.514, 19.131], [-3.858, 6.654, 20.823], [-0.013, 5.346, 20.838], [-6.914, 3.969, 20.806], [-3.103, 2.634, 20.802], [-0.782, 3.085, 22.404], [-4.607, 4.416, 22.453], [2.291, 5.751, 22.47], [-1.562, 7.115, 22.47]]}, "structure_relaxed_in_r2scan": {"lattice_angstrom": [[6.153, 5.329, 0.0], [-7.692, 2.664, 0.0], [2.319, -0.461, 39.255]], "species": ["Se", "Se", "Se", "Se", "Y", "Y", "Y", "Se", "Si", "Si", "Si", "Si", "Si", "Si", "Si", "C", "C", "C", "C", "C", "C", "C", "Si", "Si", "Si", "Si", "Si", "Si", "Si", "C", "C", "C", "C", "C", "C", "C", "Si", "Si", "Si", "Si", "Si", "Si", "Si", "C", "C", "C", "C", "C", "C", "C", "Si", "Si", "Si", "Si", "Si", "Si", "Si", "C", "C", "C", "C", "C", "C", "C", "Si", "Si", "Si", "Si", "Si", "Si", "Si", "C", "C", "C", "C", "C", "C", "C", "Si", "Si", "Si", "Si", "Si", "Si", "Si", "C", "C", "C", "C", "C", "C", "C", "Si", "Si", "Si", "Si", "Si", "Si", "Si", "C", "C", "C", "C", "C", "C", "C", "Si", "Si", "Si", "Si", "Si", "Si", "Si", "C", "C", "C", "C", "C", "C", "C", "Si", "Si", "Si", "Si", "Si", "Si", "Si", "C", "C", "C", "C", "C", "C", "C", "Y", "Y", "Y", "Se", "Se", "Se", "Se", "Y", "Y", "Y", "Y", "Se", "Se", "Se", "Se", "Y", "Y", "Y", "Y", "Se", "Se", "Se", "Se", "Y", "Y", "Y", "Y"], "cartesian_positions_angstrom": [[-3.824, 1.388, -15.082], [-4.577, 5.3, -15.09], [-0.819, 3.999, -15.096], [-7.687, 2.675, -14.942], [1.743, 1.425, -12.727], [-2.101, 0.795, -12.723], [-1.183, 5.77, -12.732], [1.534, 4.443, -12.559], [0.015, 7.136, -10.441], [4.633, 4.41, -10.44], [-0.037, 1.776, -10.439], [-1.557, 4.353, -10.397], [-4.532, 4.468, -10.395], [-3.143, 1.835, -10.396], [1.537, 4.441, -10.27], [-1.518, 6.197, -9.815], [-1.567, 0.88, -9.814], [-6.149, 3.579, -9.815], [0.005, 3.529, -9.73], [1.513, 6.225, -9.732], [3.094, 3.57, -9.731], [-3.078, 3.552, -9.678], [-1.55, 0.881, -7.896], [-1.527, 6.209, -7.897], [-6.153, 3.566, -7.896], [3.09, 3.556, -7.851], [1.527, 6.227, -7.851], [-0.003, 3.539, -7.85], [-3.077, 3.552, -7.829], [-1.538, 7.992, -7.284], [3.073, 5.335, -7.245], [1.546, 2.663, -7.244], [-0.005, 5.323, -7.243], [-4.628, 2.671, -7.24], [-3.064, 5.336, -7.239], [-1.538, 2.649, -7.24], [-4.623, 2.668, -5.346], [-3.07, 5.333, -5.346], [-1.537, 2.656, -5.346], [-0.003, 5.327, -5.348], [0.0, -0.0, -5.365], [1.541, 2.662, -5.35], [3.077, 5.332, -5.35], [-6.159, 3.553, -4.722], [3.078, 3.554, -4.722], [-3.076, 3.552, -4.723], [-1.536, 6.221, -4.722], [-1.536, 0.883, -4.722], [0.001, 3.55, -4.722], [1.537, 6.218, -4.722], [-6.153, 3.553, -2.831], [3.077, 3.553, -2.831], [-3.077, 3.553, -2.831], [-1.538, 6.217, -2.831], [-1.538, 0.888, -2.831], [0.0, 3.553, -2.831], [1.538, 6.217, -2.831], [0.0, 1.776, -2.204], [1.538, 4.441, -2.204], [-4.615, 4.441, -2.204], [4.615, 4.441, -2.204], [-3.077, 1.776, -2.204], [-1.538, 4.441, -2.204], [0.0, 7.105, -2.204], [0.0, 1.776, -0.317], [1.538, 4.441, -0.317], [-4.615, 4.441, -0.317], [4.615, 4.441, -0.317], [-3.077, 1.776, -0.317], [-1.538, 4.441, -0.317], [0.0, 7.105, -0.317], [-4.615, 2.664, 0.307], [-3.077, 5.329, 0.307], [-1.538, 2.664, 0.307], [0.0, 5.329, 0.307], [0.0, 0.0, 0.307], [1.538, 2.664, 0.307], [3.077, 5.329, 0.307], [-4.615, 2.664, 2.2], [-3.077, 5.329, 2.2], [-1.538, 2.664, 2.2], [0.0, 5.329, 2.2], [0.0, 0.0, 2.2], [1.538, 2.664, 2.2], [3.077, 5.329, 2.2], [0.0, 1.776, 2.831], [1.538, 4.441, 2.831], [-4.615, 4.441, 2.831], [4.615, 4.441, 2.831], [-3.077, 1.776, 2.831], [-1.538, 4.441, 2.831], [0.0, 7.105, 2.831], [-0.002, 1.78, 4.722], [1.536, 4.442, 4.723], [-4.615, 4.44, 4.722], [4.619, 4.44, 4.722], [-3.078, 1.772, 4.722], [-1.536, 4.443, 4.723], [0.0, 7.102, 4.723], [-6.158, 3.551, 5.34], [3.078, 3.556, 5.34], [-3.074, 3.549, 5.34], [-1.534, 6.219, 5.355], [-1.538, 0.888, 5.344], [-0.003, 3.556, 5.354], [1.538, 6.212, 5.354], [-3.076, 3.541, 7.226], [3.087, 3.559, 7.227], [-6.164, 3.559, 7.227], [-1.523, 6.21, 7.257], [-1.538, 0.889, 7.235], [-0.002, 3.57, 7.256], [1.527, 6.209, 7.256], [-3.074, 5.319, 7.825], [1.546, 2.672, 7.824], [-4.625, 2.668, 7.824], [-1.537, 2.648, 7.867], [3.091, 5.337, 7.868], [6.139, 5.336, 7.868], [0.002, 5.33, 7.916], [-3.071, 5.262, 9.702], [1.591, 2.703, 9.702], [-4.676, 2.691, 9.702], [-1.528, 2.699, 9.771], [3.041, 5.323, 9.773], [-1.515, 7.966, 9.771], [-0.001, 5.328, 9.9], [3.106, 3.544, 10.366], [-6.161, 3.582, 10.367], [1.545, 6.255, 10.399], [-1.575, 6.206, 10.398], [0.027, 3.527, 10.398], [-3.1, 3.531, 10.364], [-1.54, 0.888, 10.581], [-3.396, 1.98, 12.036], [0.322, 1.944, 12.031], [-3.095, 6.732, 12.035], [-2.373, 4.833, 14.253], [4.596, 6.207, 14.28], [1.565, 3.52, 14.262], [0.741, 7.588, 14.257], [-3.865, 6.601, 15.936], [-0.016, 5.318, 15.765], [-6.887, 3.996, 15.944], [-3.128, 2.683, 15.947], [-1.541, 7.075, 17.547], [2.266, 5.746, 17.536], [-4.632, 4.436, 17.601], [-0.775, 3.117, 17.543], [1.54, 3.542, 19.239], [-2.311, 4.865, 19.233], [4.599, 6.213, 19.231], [0.778, 7.54, 19.203], [-3.831, 6.657, 20.913], [0.019, 5.342, 20.908], [-6.904, 3.968, 20.895], [-3.086, 2.653, 20.908], [-0.77, 3.092, 22.541], [-4.603, 4.444, 22.584], [2.333, 5.759, 22.591], [-1.552, 7.099, 22.59]]}}], "notes_on_the_results": {"notes": ["at hole barriers under 0.48 eV the Fermi level is inside r²SCAN's own valence band, whose holes may hold the barrier up", "the search could add or remove atoms at the chemical potentials given, as if from a reservoir, and the interface energy includes what that gained; had the two crystals been their only source, with pure elements left over, the same cells would give 1.94 J/m², or less if those elements reacted in turn"]}, "run_times": ["structure search with the learned potential PET-MAD (161 atoms): 964 s on 16 vCPUs (AMD EPYC).", "r²SCAN relaxation in our DFT code (161 atoms): 356 s on 16 vCPUs (Intel Xeon).", "r²SCAN single point in our DFT code (161 atoms): 894 s on 16 vCPUs (Intel Xeon)."]}